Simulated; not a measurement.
{"formula": "Ca10O(PO4)6", "space_group": "P-6", "property": "dielectric response", "method": {"name": "r²SCAN perturbation theory, at 0 K", "program": "dft", "known_error": "In our tests against measurements, in r²SCAN, electronic permittivities of main-group and closed-shell compounds were typically 4% too high (65 crystals)."}, "notes": ["The indices and the reflectance, at normal incidence, hold well below the gap and above the vibrations, and the polarisability is by Clausius and Mossotti's relation. A single permittivity is a mean over directions, and the single index and the reflectance follow from the mean electronic permittivity. The principal indices are listed lowest first, and the birefringence is their spread.", "Tensors have x along a and y in the plane of a and b, and a Born tensor is that of the atom at its site's listed position, with a row for each direction of the field. An element's sites are numbered in the structure's order.", "The listed frequencies are harmonic, at Γ and transverse, with each degenerate set given once, and a negative one is imaginary. Stability away from Γ wasn't calculated.", "The remaining notes are on the crystal's structure and ground state.", "The gap in r²SCAN is typically 20 to 30% too narrow, by our tests."], "values": {"static_permittivity": null, "electronic_permittivity": 2.8, "ionic_permittivity": null, "refractive_index": 1.67, "principal_refractive_indices": [1.672, 1.672, 1.677], "birefringence": 0.004, "reflectance_below_the_gap": 0.064, "electronic_polarisability_Å3_per_formula_unit": 47.5, "static_permittivity_tensor": null, "electronic_permittivity_tensor": [[2.8, 0, 0], [0, 2.8, 0], [0, 0, 2.81]], "born_charges_e": [{"site": "Ca1", "mean": 2.45, "tensor": [[2.38, -0.07, 0], [0.07, 2.38, 0], [0, 0, 2.6]]}, {"site": "Ca2", "mean": 2.41, "tensor": [[2.39, -0.04, 0], [0.04, 2.39, 0], [0, 0, 2.46]]}, {"site": "Ca3", "mean": 2.38, "tensor": [[2.32, 0.07, 0], [0.06, 2.67, 0], [0, 0, 2.15]]}, {"site": "Ca4", "mean": 2.46, "tensor": [[2.03, 0.03, 0], [-0.01, 2.62, 0], [0, 0, 2.73]]}, {"site": "P1", "mean": 3.32, "tensor": [[3.53, -0.13, 0], [-0.29, 3.18, 0], [0, 0, 3.25]]}, {"site": "P2", "mean": 3.28, "tensor": [[3.13, 0.12, 0], [0.12, 3.54, 0], [0, 0, 3.16]]}, {"site": "O1", "mean": -2.2, "tensor": [[-2.64, 0.07, 0], [-0.07, -2.64, 0], [0, 0, -1.34]]}, {"site": "O2", "mean": -1.79, "tensor": [[-2.06, 0.76, 0], [0.7, -1.85, 0], [0, 0, -1.46]]}, {"site": "O3", "mean": -1.73, "tensor": [[-2.08, 0.36, 0], [0.43, -1.78, 0], [0, 0, -1.32]]}, {"site": "O4", "mean": -1.76, "tensor": [[-2.19, -0.35, 0], [-0.4, -1.76, 0], [0, 0, -1.35]]}, {"site": "O5", "mean": -1.79, "tensor": [[-1.39, -0.23, 0], [-0.28, -2.59, 0], [0, 0, -1.4]]}, {"site": "O6", "mean": -1.75, "tensor": [[-1.37, -0.05, 0.09], [0.02, -1.61, 0.36], [0.07, 0.37, -2.28]]}, {"site": "O7", "mean": -1.69, "tensor": [[-1.32, 0.09, 0.16], [0.11, -1.67, 0.42], [0.13, 0.44, -2.07]]}], "infrared_active_frequencies_cm-1": [-23, 92, 104, 109, 134, 150, 164, 166, 175, 188, 203, 220, 227, 241, 243, 253, 271, 274, 279, 287, 309, 411, 431, 464, 470, 486, 550, 564, 569, 595, 597, 614, 947, 966, 1002, 1026, 1040, 1060, 1066, 1085], "permittivity_that_each_adds": null, "other_optical_frequencies_cm-1": [-61, 109, 111, 128, 142, 144, 157, 178, 182, 193, 204, 209, 222, 223, 231, 238, 264, 274, 298, 306, 310, 327, 412, 435, 444, 482, 551, 567, 576, 582, 603, 608, 943, 966, 1028, 1036, 1043, 1049, 1082, 1137], "highest_polar_longitudinal_frequency_cm-1": 1127}, "measured": ["Measured on Ca10(PO4)6O (voelckerite (apatite group)): refractive index 1.633 (at 589 nm)."], "structure": {"cell": {"a": 9.463, "c": 6.844}, "sites": [["Ca", "2g", 0, 0, 0.2443], ["Ca", "2h", "1/3", "2/3", 0.247], ["Ca", "3j", 0.4413, 0.103, 0], ["Ca", "3k", 0.3953, 0.3407, 0.5], ["P", "3j", 0.0794, 0.7143, 0], ["P", "3k", 0.0226, 0.3029, 0.5], ["O", "1e", "2/3", "1/3", 0], ["O", "3j", 0.0099, 0.83, 0], ["O", "3j", 0.1918, 0.4595, 0], ["O", "3k", 0.0906, 0.8836, 0.5], ["O", "3k", 0.1459, 0.4875, 0.5], ["O", "6l", 0.0242, 0.6049, 0.1831], ["O", "6l", 0.3405, 0.0911, 0.3213]], "relaxed_in": "r²SCAN", "starting_structure": "a calculated one from the Materials Project"}, "ground_state": {"method": "r²SCAN", "program": "dft", "energy_above_hull_meV_per_atom": 3, "magnetic_order": "none"}, "notes_on_the_results": {"notes": ["The static permittivity is too unsure to count as a result. A vibration at Γ is imaginary, at 61i cm⁻¹, so in r²SCAN the crystal would distort, unless zero-point motion or heat holds it. The ions' response holds only at a minimum. From the electrons and the real vibrations alone, the static permittivity would be 10.5 in the plane of a and b and 7.75 along c, with a mean of 9.61.", "The lowest optical vibration's kinetic energy is 73% O and 24% Ca, and the highest one's 57% O and 43% P.", "By site, the lowest vibration's kinetic energy is 48% O7, 19% Ca1 and 10% O4."]}, "run_times": {"this_property": ["r²SCAN DFPT Γ-point phonons, permittivity and Born charges with their ground state (41 atoms, 36 k-points, further k-points of its own for the field's response): 4.9 min on 16 vCPUs (AMD EPYC)."]}}